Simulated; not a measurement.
{"formula": "YVRh2Bi2", "space_group": "Pmn2_1", "property": "spin–orbit splittings at the band edges", "method": {"name": "r²SCAN with spin–orbit coupling", "program": "dft", "known_error": "In our tests on 11 semiconductors with no atom heavier than tellurium, r²SCAN's split-off energies were typically 5% under the measured ones (in Carrier and Wei, arXiv:cond-mat/0403409), while its gaps are usually too narrow, and its spin splittings have had only one test against measurement (Sakano et al., arXiv:1205.3005)."}, "notes": ["The bands, and so the gap, were made self-consistent with spin–orbit coupling, with no atom moved.", "Coordinates of k are in the reciprocal axes of the conventional cell.", "The remaining notes are on the crystal's structure and ground state.", "Without spin–orbit coupling, the gap in r²SCAN of a compound of Pb, Bi or Po can be far wider than the real one, as it is in PbTe and Bi₂Te₃."], "caution": "Some of these results are doubtful; see the notes after them.", "structure": {"cell": {"a": 4.567, "b": 8.941, "c": 6.383}, "sites": [["Y", "2a", 0, 0.1263, 0], ["V", "2a", 0, 0.6172, 0.0364], ["Rh", "2a", 0, 0.3959, 0.2878], ["Rh", "2a", 0, 0.8378, 0.2334], ["Bi", "2a", 0, 0.1282, 0.496], ["Bi", "2a", 0, 0.6235, 0.5517]], "relaxed_in": "r²SCAN", "starting_structure": "a calculated one from the Open Quantum Materials Database"}, "values": {"r²SCAN_gap_without_the_coupling_eV": 0.45, "r²SCAN_gap_with_the_coupling_eV": 0.4, "valence_top_at": "near k = (0.02, 0, 0)", "conduction_bottom_at": "near k = (0.46, 0, 0)", "valence_spin_splitting_meV": 23, "valence_spin_splitting_coefficient_α_eV_Å": 0.41, "conduction_spin_splitting_meV": 29, "conduction_spin_splitting_coefficient_α_eV_Å": 0.42}, "ground_state": {"method": "r²SCAN", "program": "dft", "energy_above_hull_meV_per_atom": 87, "magnetic_order": "none"}, "notes_on_the_results": {"notes": ["r²SCAN's gap with the coupling, 0.40 eV, is well under HSE06's with spin–orbit coupling, 0.81, which can make the spin splittings many times too large.", "Without the coupling, the valence edge at Γ has three levels within 122 meV. With it, the second pair of levels there lies 108 meV lower than the first, and the third 310 meV lower. The closest fit to one threefold level has a split-off energy of 238 meV. That doesn't count as a value, since without the coupling another level lies only 207 meV beyond them, and may be among those pairs.", "Without the coupling, the conduction edge isn't a threefold level that lies clear of the other bands, so it gets no split-off energy.", "Spins at the valence edge: the band's two branches lie 23 meV apart. The edge lies 0.029 Å⁻¹ from Γ, where time reversal makes them meet, and 4.7 meV higher than the band there. Near Γ they part by 2αk, with a linear coefficient α of 0.41 eV Å along [1 0 0], 0.11 along [0 1 0], and next to nothing at right angles to both. The spins keep mostly to one axis, along [0 1 0]. Their component along it makes up 96% of their squared length, with each direction of k weighted by its splitting squared. Rashba's pattern makes up 30% of the spins' squared length, with the same weights.", "Spins at the conduction edge: the band's two branches lie 29 meV apart. The edge lies 0.057 Å⁻¹ from the zone-boundary point k = (0.5, 0, 0), where time reversal makes them meet, and 9.3 meV lower than the band there. Near that point they part by 2αk, with a linear coefficient α of 0.42 eV Å along [1 0 0] and next to nothing across it. The spins keep mostly to one axis, along [0 1 0]. Their component along it makes up 100% of their squared length, with each direction of k weighted by its splitting squared. Rashba's pattern makes up 50% of the spins' squared length, with the same weights."]}, "run_times": {"this_property": ["r²SCAN+SOC single point with band energies (12 atoms, 60 k-points, with a search for the band edges over many further k-points): 65 s on 16 vCPUs (AMD EPYC)."]}}